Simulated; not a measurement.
{"formula": "Ni2CoGa", "space_group": "I4/mmm", "property": "magnetocrystalline anisotropy and orbital moments", "method": {"name": "r²SCAN with spin–orbit coupling, in the projected form, by second variation, summed by tetrahedra", "program": "dft", "known_error": "On 20 ferromagnetic metals in our tests, given their measured structures and orders, it had the measured easy direction for 16 and the anisotropy constant within a factor of two for 10, but another order can reverse its sign. r²SCAN has no unique form for spins that can tilt. On 60 random magnets with small cells, in the DFT code but with smearing, older PAW data and coarser k-meshes, the spin–orbit part in its multicollinear form, which we trust less, differed from the projected form's by a median of 21%, and had the other sign for 6. In the projected form, second variation came within 10% of self-consistent runs for 56 of the 58 of those that had both."}, "notes": ["The anisotropy is for 0 K, and includes the dipolar energy. We haven't tested the orbital moments against measurements.", "The remaining notes are on the crystal's structure and ground state.", "r²SCAN puts the magnetic metals Cr, Fe and Co too low in energy beside many of their compounds, so one that has been made can seem unstable, most of all where that element is among its competing phases.", "r²SCAN can give a metal moments that are too large, or that the real one lacks, and can choose the wrong order."], "values": {"anisotropy_constant_MJ_per_m3": -0.44, "anisotropy_energy_meV_per_magnetic_atom": -0.12, "easy_plane_at_right_angles_to": "c", "direction_is_clear_of_the_k_point_error": true, "field_that_turns_it_out_of_the_plane_T": 2.0, "spin_magnetisation_T": 0.57, "orbital_moments_μB": {"spins along c": {"Ni": 0.02, "Co": 0.086, "Ga": -0.002}, "spins along a": {"Ni": 0.014, "Co": 0.083, "Ga": 0.0}}}, "structure": {"cell": {"a": 3.592, "c": 6.955}, "sites": [["Ni", "4d", 0, 0.5, 0.25], ["Co", "2a", 0, 0, 0], ["Ga", "2b", 0, 0, 0.5]], "relaxed_in": "r²SCAN", "starting_structure": "a calculated one from the Alexandria database"}, "ground_state": {"method": "r²SCAN", "program": "dft", "energy_above_hull_meV_per_atom": 66, "magnetic_order": "ferromagnetic"}, "notes_on_the_results": {"notes": ["Spin–orbit coupling is added to the collinear state by second variation. In r²SCAN the spin moments within atomic spheres are Ni 0.36, Co 1.70, Ga −0.05 μB. The magnetic atoms are taken to be those of Co.", "The spins lie in the plane at right angles to c. Along c they cost 0.124 meV per magnetic atom more, so K = −0.44 MJ/m³, to within about 0.11 from the k-points and how they are summed.", "In meV per magnetic atom, the energy along a less that along c is made of −0.065 from spin–orbit coupling in second variation with smearing, −0.064 from removing the smearing and +0.005 from the dipolar fields between the atoms (without a sample's shape). Half the change in each element's spin–orbit energy is Ni +0.008, Co −0.086, Ga +0.014. That splits what two elements cause together equally between them, and would add up to the first part if second order were exact. The shares leave out what removing the smearing adds, so they are at best a rough guide to which element causes the anisotropy.", "Orbital moments are means over a site's atoms, projected on orthogonalised (Löwdin) atomic orbitals, in second variation, and positive where parallel to the atom's spin.", "As a magnet it has no easy axis, and so no magnetic hardness.", "The dipolar part is summed over the spin density of the run without spin–orbit coupling. It leaves out each atom's field on itself, taking an atom to be all the points that lie nearest to it. With touching spheres as the atoms, it would be +0.006 meV per magnetic atom, in place of +0.005.", "In its projected form, r²SCAN sees the spin density only along the direction that is being tested, so a tilt of the spins away from that direction has no exchange field.", "The finest k-mesh has 23,328 points. The directions' energies are summed on it by tetrahedra, which have no smearing but converge more slowly with the k-mesh. The density, the spin and orbital moments and the elements' shares have a Gaussian smearing of 0.1 eV. The PAW data and the cutoff, of 561 eV, are the defaults of the DFT code."]}, "run_times": {"this_property": ["r²SCAN single point (4 atoms, 864 k-points, spin-polarised): 11 s on 4 vCPUs (Intel Xeon).", "NumPy and SciPy, dipolar sum over the spin density: 2 s on 4 vCPUs (Intel Xeon).", "r²SCAN single point with force-theorem magnetic anisotropy, continued from the converged state, 2 runs (4 atoms, 864 k-points, spin-polarised): 54 s (6,912-point k-mesh for the non-self-consistent bands) and 2.1 min (23,328-point k-mesh for the non-self-consistent bands) on 4 vCPUs (Intel Xeon).", "Together these used 13 vCPU-minutes."]}}